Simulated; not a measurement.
{"formula": "InGaP2", "space_group": "R3m", "property": "point defect", "of": {"defect": "P on In's site"}, "method": {"name": "HSE06 supercell at one k-point, with the atoms held where r²SCAN left them after a search in PBEsol, and corrected for its size", "program": "VASP 6.6.1, with our DFT code for the band gap and the permittivities, and pydefect 0.10.1 for the correction", "known_error": "This sort of defect wasn't checked systematically, but donors' levels deeper than 0.1 eV were 0.3 eV from measured ones on average, and anion vacancies' 0.5 eV."}, "notes": ["Charges from +2 to 0 were calculated, in a supercell of 48 atoms whose images lie 10.6 Å apart. There, at one mean-value k-point, away from Γ, VASP relaxed eleven defect structures with PBEsol, and then, with r²SCAN, the best at each charge that the defect held. A relaxation stops, often at its first step in the second functional, once it is predicted to gain under 4 meV more in the first or 8 meV in the second, and that gain is counted. One that runs out of steps may have up to 50 meV left. The size correction (after Kumagai and Oba) uses a static permittivity of 12.2 to 12.4 by axis.", "Only the nearest neighbours are listed, so longer bonds may be left out."], "caution": "Some of these results are doubtful; see the notes after them.", "values": {"host_band_gap_eV": 1.49, "stable_charges": [2, 1, 0], "further_charges_may_be_stable": true, "transition_levels": [{"charges": "+2/+1", "above_valence_band_eV": 0.72, "below_conduction_band_eV": 0.77}, {"charges": "+1/0", "above_valence_band_eV": 0.96, "below_conduction_band_eV": 0.52}]}, "structure": {"cell": {"a": 4.014, "c": 19.761}, "sites": [["In", "3a", 0, 0, 0], ["Ga", "3a", 0, 0, 0.4997], ["P", "3a", 0, 0, 0.1293], ["P", "3a", 0, 0, 0.6187]], "relaxed_in": "r²SCAN", "starting_structure": "a calculated one from the Materials Project"}, "ground_state": {"method": "r²SCAN", "program": "our DFT code", "energy_above_hull_meV_per_atom": 42, "magnetic_order": "none"}, "notes_on_the_results": {"notes": ["VASP then ran HSE06 on three of the defect's structures and on the perfect cell, with the atoms held. Those are the states that were stable in r²SCAN or might become so, and the hybrid hasn't tested any other charge. The valence-band top is the perfect cell's highest level, moved by r²SCAN's step from its k-point to the true top, and the gap of 1.5 eV is HSE06's by our DFT code.", "As the Fermi level rises through the gap, the defect's charge goes from +2 to +1, then 0. (+2/+1) lies 0.72 eV above the valence-band top and 0.77 eV below the conduction-band bottom. (+1/0) lies 0.96 eV above the valence-band top and 0.52 eV below the conduction-band bottom. No negative state was found to be stable in the gap.", "Counting from the valence-band top, the study from r²SCAN's energies, in the same gap, has (+2/+1) at 0.61 eV; (+1/0) at 0.98 eV.", "At a charge of +2, it has 4 P at 2.21 to 2.31 Å, where In had 4 P at 2.50 to 2.55 Å. At a charge of +1, with one unpaired electron and 74% of the atoms' spin on two P, it has 3 P at 2.22 Å, where In had 4 P at 2.50 to 2.55 Å (of which 1 P is now 2.76 Å away). At a charge of 0, it has 3 P at 2.19 to 2.22 Å, where In had 4 P at 2.50 to 2.55 Å (of which 1 P is now 3.00 Å away), and lies 0.3 Å off the site.", "No run was made at a negative charge, since the search stops where PBEsol shows no level of the defect's own for more electrons, so such a state isn't ruled out.", "The remaining notes are on the crystal's structure and ground state.", "Another structure of this formula, one from Alexandria in space group I-42d, lies 30 meV per atom below the crystal.", "At its size, the gap in r²SCAN is typically 20 to 40% too narrow, by our tests, and can be under half the real one."]}, "run_times": {"this_property": ["Our DFT code, r²SCAN single point (4 atoms, 108 k-points): 6 s on 4 vCPUs (AMD EPYC).", "Our DFT code, HSE06 single point with band energies (4 atoms, 196 k-points, bands at 1 k-point): 26 s on 16 vCPUs (AMD EPYC).", "Our DFT code, r²SCAN single point with band energies (4 atoms, 196 k-points, bands at 4 k-points): 5 s on 4 vCPUs (AMD EPYC).", "Our DFT code, r²SCAN DFPT Γ-point phonons, permittivity and Born charges with their ground state (4 atoms, 256 k-points, 864-point k-mesh for the density and further k-points of its own for the field's response): 25 s on 16 vCPUs (AMD EPYC).", "pydefect, finite-size charge corrections, 10 runs: 2 to 3 s each on 4 vCPUs, summing to 21 s.", "Its runs, timed or not, include those on the perfect crystal, and the semilocal search for the defect's structures."]}}